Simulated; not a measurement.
{"formula": "Bi6MgO8(SO4)2", "space_group": "C2", "property": "point defect", "of": {"defect": "F on O's site", "site": ["O", "2b", 0, 0.2774, 0.5]}, "method": {"name": "r²SCAN supercell at one k-point, searched from several starting structures in PBEsol, corrected for its size, and set against HSE06's band edges", "program": "VASP 6.6.1, with our DFT code for the band edges and the permittivity, and pydefect 0.10.1 for the correction"}, "notes": ["The remaining notes are on the crystal's structure and ground state.", "With spin–orbit coupling a gap in r²SCAN is usually too narrow, so it needn't be nearer the real one than the gap without."], "caution": "Some of these results are doubtful; see the notes after them.", "values": {"host_band_gap_eV": 4.3, "stable_charges": [1, 0, -1], "transition_levels": [{"charges": "+1/0", "above_valence_band_eV": 3.65, "below_conduction_band_eV": 0.65, "kind": "electron localised at the defect"}, {"charges": "0/-1", "above_valence_band_eV": 3.67, "below_conduction_band_eV": 0.63}], "formation_energy_with_fermi_level_at_valence_band_top_eV": {"+1": -2.03, "0": 1.62, "-1": 5.29, "-2": 9.63, "-3": 13.93}, "formation_energy_with_fermi_level_in_mid_gap_eV": 0.12, "growth_for_these_energies": {"favours_the_defect": "most", "chemical_potentials_from_elements_at_0_K_eV": {"F": -3.51, "O": -2.02}, "in_equilibrium_with": ["solid Bi₂O₂(SO₄) from OQMD", "solid MgF₂ from the Materials Project", "solid BiOF from the Materials Project", "solid Bi₂O₂S from the Materials Project"]}, "unpaired_electrons": {"+1": 0, "0": 1, "-1": 0}, "capture_of_a_carrier": {"charge_before": 0, "captures": "hole", "zero_phonon_line_eV": 3.66, "relaxation_energy_eV": 1.39, "mean_phonon_energy_meV": 42, "huang_rhys_factor": 33.2, "classical_barrier_to_nonradiative_capture_eV": 0.92, "emission_peak_if_radiative_eV": 2.26, "emission_width_at_300_K_eV": 0.69}}, "structure": {"cell": {"a": 15.557, "b": 5.543, "c": 11.347, "beta": 131.85}, "sites": [["Bi", "4c", 0.0221, 0, 0.6947], ["Bi", "4c", 0.1535, 0.5054, 0.6457], ["Bi", "4c", 0.1608, 0.5787, 0.9906], ["Mg", "2a", 0, 0.9898, 0], ["S", "4c", 0.142, 0.4674, 0.2733], ["O", "2b", 0, 0.2774, 0.5], ["O", "2b", 0, 0.7558, 0.5], ["O", "4c", 0.0696, 0.4965, 0.3145], ["O", "4c", 0.093, 0.9313, 0.9436], ["O", "4c", 0.1061, 0.2437, 0.1776], ["O", "4c", 0.1192, 0.6775, 0.1723], ["O", "4c", 0.1622, 0.7286, 0.8111], ["O", "4c", 0.1729, 0.2339, 0.8141], ["O", "4c", 0.2348, 0.9551, 0.5871]], "relaxed_in": "r²SCAN", "starting_structure": "a guess, made by putting other elements into another crystal's structure, and relaxing or resizing it with learned potentials"}, "ground_state": {"method": "r²SCAN", "program": "our DFT code", "energy_above_hull_meV_per_atom": 0, "magnetic_order": "none"}, "notes_on_the_results": {"notes": ["Charges from +1 to −3 were calculated, in a supercell of 75 atoms whose images lie 11.3 Å apart. There, at one mean-value k-point, away from Γ, VASP relaxed 23 defect structures with PBEsol, and then, with r²SCAN, the best at each charge that the defect held. A relaxation stops, often at its first step in the second functional, once it is predicted to gain under 4 meV more in the first or 8 meV in the second, and that gain is counted. One that runs out of steps may have up to 50 meV left. The size correction (after Kumagai and Oba) uses a static permittivity of 13 to 28 by axis. Of three sites it is on the one that is lowest at a charge of +1, by 1.52 and 1.58 eV in PBEsol. Its other charges were started only there, and on another site its levels may differ. Of the nine sites that O has, only three were calculated.", "Aligned by the mean electrostatic potential, HSE06's valence-band top lies 0.55 eV below r²SCAN's, and its conduction-band bottom 0.23 eV above r²SCAN's, whose gap is 3.52 eV with the supercell's settings. These values leave out spin–orbit coupling, which narrows the ground state's gap by 0.33 eV. Unless it is said below, a deep level stays put while those edges move, so its depth changes by that edge's shift.", "At the level (+1/0) the electron is localised on a single Bi (one with 1 F and 3 O neighbours). Its energy is taken from the orbital that it fills, in the distorted cell with that orbital empty, since r²SCAN would spread it out, and moves with the conduction-band bottom from r²SCAN to HSE06.", "At a charge of +1, it has 4 Bi at 2.36 to 2.58 Å and 4 O at 2.57 to 2.85 Å, where O had 4 Bi at 2.18 to 2.52 Å and 4 O at 2.65 to 2.89 Å. At a charge of −1, it has 3 Bi at 2.38 to 2.67 Å and 5 O at 2.46 to 2.87 Å, where O had 4 Bi at 2.18 to 2.52 Å and 2 O at 2.65 to 2.68 Å (of which 1 Bi is now 3.97 Å away and 1 O is now 4.46 Å away), and lies 2.0 Å off the site, and one O atom has moved 0.8 Å away from the defect's site. At a charge of 0 the defect has the localised electron. 67% of its orbital is on one Bi. The Bi's 3 bonds to O, of 2.13 to 2.28 Å, lengthen by between 0.08 and 0.11 Å, and its bond to F, of 2.37 Å, lengthens by 0.50 Å. The Bi moves 0.21 Å relative to those neighbours.", "At a charge of 0 the defect can capture a hole from the valence-band top, which frees 3.66 eV. The atoms then move, by 6.3 amu^½ Å in mass-weighted distance, and give 1.39 eV to phonons, so the emission peaks at 2.26 eV. Of that relaxation, 0.34 eV is the correction for the cell's size, mostly for the ions' polarisation beyond it. The motion and its forces are only those within the cell. By the forces that set off that motion, the phonons' mean energy is 42 meV, and so the Huang–Rhys factor is 33. That makes the band 0.57 eV wide at half its height in the cold, and 0.69 eV at 300 K. The two states' parabolas cross 0.92 eV up, which is the classical barrier to capture without light. Any error in HSE06's gap passes into these energies. Stiff modes rule the phonons' mean energy, so the Huang–Rhys factor is a lower bound. The hole is taken from its band's edge, though by this method it first traps itself in this crystal, by 0.67 eV, which would lower the zero-phonon line by as much. In our tests in GaN, this method's emission peaks were 0.15 to 0.9 eV too low.", "At a charge of −3 at least one starting structure didn't settle, or rearranged the whole cell, and is left out.", "By this method an electron also traps itself in the perfect crystal, by 0.18 eV, so no more than the rest of its depth binds it to the defect.", "F₂ and O₂ are taken as no richer than at 1000 K and 1 bar, and all else is at 0 K. With the Fermi level less than 2.03 eV above the valence-band top its energy is below zero, so it would form until it had pushed the Fermi level back.", "The charge 0 is stable by only 0.01 eV, which is within this method's error, so it may not be stable at all. At a charge of −1 it has moved so far that it is really an interstitial beside a vacancy. Only the nearest neighbours are listed, so longer bonds may be left out. In such a compound of Bi, HSE06's gap may be too wide as well as too narrow, and the levels' depths err with it. The edges' error also passes into the formation energies of charged states, and of those with a shallow or localised carrier.", "The remaining notes are on the crystal's structure and ground state.", "Without spin–orbit coupling, a wide gap in r²SCAN of an oxide of Bi is typically within about 10% of the measured edge of absorption."], "on_the_method": {"known_error": "Twenty donors' levels were 0.15 eV from measured ones on average, but the seven deeper than 0.1 eV were 0.4 off and the worst 1.4; formation energies were 0.5 eV off for Schottky and Frenkel pairs, nearly all in halides, and a like calculation of neutral oxygen vacancies was 0.8 eV off."}}, "run_times": {"this_property": ["Our DFT code, r²SCAN single point (25 atoms, 24 k-points): 19 s on 4 vCPUs (Intel Xeon).", "Our DFT code, HSE06 single point with band energies (25 atoms, 24 k-points, bands at 1 k-point): 2.5 min on 16 vCPUs (Intel Xeon).", "Our DFT code, r²SCAN single point with band energies (25 atoms, 72 k-points, bands at 4 k-points): 15 s on 16 vCPUs (Intel Xeon).", "Our DFT code, r²SCAN DFPT Γ-point phonons, permittivity and Born charges with their ground state (25 atoms, 24 k-points, further k-points of its own for the field's response): 2.3 min on 16 vCPUs (Intel Xeon).", "pydefect, finite-size charge corrections, 32 runs: 2 to 3 s each on 4 vCPUs, summing to 85 s.", "Its runs, timed or not, include those on the perfect crystal, and any on an element, but not those behind its hull of competing phases."]}}